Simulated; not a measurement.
{"formula": "Si2ON2", "space_group": "Cmc2_1", "property": "a dopant's or impurity's charge states, levels and formation energy", "of": {"defect": "As on Si's site"}, "series": ["Guests on Si's site in Si2ON2 (Cmc2_1)", "As on Si's site in different crystals"], "results": {"r²SCAN": {"method": {"name": "r²SCAN supercell at one k-point, searched from several starting structures in PBEsol, corrected for its size, and set against HSE06's band edges, with the energies of the states that are stable or nearly so from a larger supercell of 160 atoms", "program": "VASP 6.6.1 for the supercells and the alignment of the band edges, and our DFT code for the host's permittivities, gap in HSE06 and competing phases, with our own scripts for the search, the relaxations and the size correction", "known_error": "As it's run here, 16 levels of single donors were 0.12 eV from measured ones on average, or 39% of their mean depth. It gave no value for 4 more, which may be the harder ones. The tests of the method as it's run here weren't blind: the calculation, and our rules for which values count, were refined after results on those cases had been seen, though nothing was fitted to them. With earlier builds and no larger supercell, a blind test missed our pass mark on 20 donors, whose depths were 0.15 eV from measured ones on average (75% of the mean depth). Formation energies were checked only for 8 interstitial 3d metals in Si, and were 0.43 eV (16%) from measured ones on average, and mostly too low.", "formation_energies": "They are VASP's, all lowered by 0.04 eV, which is our DFT code's difference from it on single points at a charge of +1, each with its own elements. That is because VASP's PAW files here are lighter."}, "values": {"host_band_gap_in_HSE06_eV": 6.62, "stable_charges": [1, -1, -3, -4], "further_charges_may_be_stable": true, "transition_levels": [{"charges": "+1/-1", "above_valence_band_eV": 3.63, "below_conduction_band_eV": 2.98}, {"charges": "-1/-3", "above_valence_band_eV": 5.63, "below_conduction_band_eV": 0.98}, {"charges": "-3/-4", "above_valence_band_eV": 6.51, "below_conduction_band_eV": 0.1}], "formation_energy_with_fermi_level_at_valence_band_top_eV": {"+1": 1.06, "0": 4.78, "-1": 8.32, "-2": 14.24, "-3": 19.59, "-4": 26.1, "-5": 33.39}, "formation_energy_with_fermi_level_in_mid_gap_eV": 4.37, "growth_for_these_energies": {"favours_the_defect": "most", "chemical_potentials_from_elements_at_0_K_eV": {"As": 0.0, "Si": -1.69}, "in_equilibrium_with": ["elemental As", "N₂ gas at 1000 K and 1 bar", "solid SiO₂ from the Materials Project"]}, "unpaired_electrons": {"+1": 0, "-1": 0, "-3": 0, "-4": 1}, "capture_of_a_carrier": {"charge_before": -1, "captures": "hole", "zero_phonon_line_eV": 3.54, "relaxation_energy_eV": 1.26, "mean_phonon_energy_meV": 72, "huang_rhys_factor": 17.4, "classical_barrier_to_nonradiative_capture_eV": 1.03, "emission_peak_if_radiative_eV": 2.28, "emission_width_at_300_K_eV": 0.76}}, "bader_charges": {"method": "Bader's partition of r²SCAN's density in our DFT code, on VASP's structures and spins, in units of e. They are usually much smaller than formal charges.", "by_the_cell's_charge": {"+1": {"guest": 2.59, "atom_that_it_replaces": 3.26, "nearest_neighbours": [{"element": "O", "count": 1, "mean_charge": -1.43, "in_the_perfect_crystal": -1.7}, {"element": "N", "count": 3, "mean_charge": -2.03, "in_the_perfect_crystal": -2.41}]}, "−1": {"guest": 1.61, "atom_that_it_replaces": 3.26, "nearest_neighbours": [{"element": "O", "count": 1, "mean_charge": -1.52, "in_the_perfect_crystal": -1.7}, {"element": "N", "count": 3, "mean_charge": -2.17, "in_the_perfect_crystal": -2.41}]}, "−3": {"guest": 0.61, "atom_that_it_replaces": 3.26, "nearest_neighbours": [{"element": "Si", "count": 1, "mean_charge": 2.87, "in_the_perfect_crystal": 3.26}, {"element": "O", "count": 1, "mean_charge": -1.6, "in_the_perfect_crystal": -1.7}, {"element": "N", "count": 2, "mean_charge": -2.16, "in_the_perfect_crystal": -2.41}]}, "−4": {"guest": 0.01, "atom_that_it_replaces": 3.26, "nearest_neighbours": [{"element": "Si", "count": 1, "mean_charge": 2.88, "in_the_perfect_crystal": 3.26}, {"element": "N", "count": 1, "mean_charge": -2.14, "in_the_perfect_crystal": -2.41}]}}}, "second_code": {"method": "Our DFT code repeated the stable states in r²SCAN as single points on VASP's structures and spins, with its own PAW files and its own energies of the elements. It then searched each for a lower electronic state, with the spin free and the atoms held. The structures, the band edges, any change in a larger supercell and any hydrogen-like estimate are taken from the first calculation, so those aren't checked.", "levels_above_valence_band": {"(+1/−1)": {"VASP_eV": 3.63, "dft_eV": 3.63, "difference_as_percent_of_the_gap": 0.1}, "(−1/−3)": {"VASP_eV": 5.63, "dft_eV": 5.62, "difference_as_percent_of_the_gap": -0.3}, "(−3/−4)": {"VASP_eV": 6.51, "dft_eV": 6.5, "difference_as_percent_of_the_gap": -0.3}}, "formation_energy_from_the_elements_in_mid_gap": {"VASP_eV": 6.1, "dft_eV": 6.06, "difference_as_percent": -0.7}, "search_by_charge": {"+1": "It found no state more than 0.05 eV lower.", "−1": "It found no state more than 0.05 eV lower.", "−3": "It found no state more than 0.05 eV lower.", "−4": "It found no state more than 0.05 eV lower."}}, "g0w0": {"method": "Our DFT code ran G₀W₀ from r²SCAN, without spin–orbit coupling, on the host's own cell, with a k-mesh of 3×3×3, and on the defect's closed shells, with the supercell's 80 sites and one k-point. A closed shell's quasiparticle gives the level with the atoms held, and our own code corrects that for the cell's size, taking its charge as a point. VASP's energy of the relaxation that follows is added where an electron leaves, and subtracted where one arrives. A level that takes several electrons at once is the mean of its steps. These levels weren't converged in the cell's size or checked against measurements, and a d or f level can depend strongly on the functional from which G₀W₀ starts.", "host's_gap_eV": 7.62, "levels": {"(+1/−1)": {"r²SCAN's_level_as_percent_of_HSE06's_gap": 55, "G₀W₀'s_level_above_its_valence_band_eV": 4.23, "as_percent_of_its_gap": 56, "steps": [{"from_charge": 1, "to_charge": 0, "G₀W₀'s_level_with_the_atoms_held_eV": 6.3, "r²SCAN's_relaxation_energy_eV": 1.95, "change_in_a_larger_supercell_eV": 0.08}, {"from_charge": -1, "to_charge": 0, "G₀W₀'s_level_with_the_atoms_held_eV": 2.66, "r²SCAN's_relaxation_energy_eV": 1.26, "change_in_a_larger_supercell_eV": 0.12}]}, "(−1/−3)": {"r²SCAN's_level_as_percent_of_HSE06's_gap": 85, "G₀W₀'s_level_above_its_valence_band_eV": 6.28, "as_percent_of_its_gap": 82, "steps": [{"from_charge": -1, "to_charge": -2, "G₀W₀'s_level_with_the_atoms_held_eV": 8.37, "r²SCAN's_relaxation_energy_eV": 1.45, "change_in_a_larger_supercell_eV": -0.21}, {"from_charge": -3, "to_charge": -2, "G₀W₀'s_level_with_the_atoms_held_eV": 4.78, "r²SCAN's_relaxation_energy_eV": 1.18, "change_in_a_larger_supercell_eV": -0.1}]}, "(−3/−4)": {"r²SCAN's_level_as_percent_of_HSE06's_gap": 98, "G₀W₀'s_level_above_its_valence_band_eV": 7.3, "as_percent_of_its_gap": 96, "steps": [{"from_charge": -3, "to_charge": -4, "G₀W₀'s_level_with_the_atoms_held_eV": 8.81, "r²SCAN's_relaxation_energy_eV": 1.7, "change_in_a_larger_supercell_eV": 0.19}]}}}}, "HSE06": {"method": {"name": "HSE06 supercell at one k-point, with the atoms relaxed from where r²SCAN left them after a search in PBEsol, and corrected for its size, with r²SCAN's changes of energy in a larger supercell of 160 atoms", "program": "Our DFT code, after the semilocal runs in VASP 6.6.1, with our own scripts for the search, the relaxations and the size correction", "known_error": "As it's run here, 19 levels of single donors were 0.10 eV from measured ones on average, or 32% of their mean depth. It gave no value for 1 more, which may be the harder ones. The tests of the method as it's run here weren't blind: the calculation, and our rules for which values count, were refined after results on those cases had been seen, though nothing was fitted to them. With an earlier build of VASP, no larger supercell and the atoms held, a blind test missed our pass mark on 20 donors, whose depths were 0.13 eV from measured ones on average (59% of the mean depth)."}, "values": {"host_band_gap_eV": 6.6, "stable_charges": [1, -1, -3, -4], "transition_levels": [{"charges": "+1/-1", "above_valence_band_eV": 3.65, "below_conduction_band_eV": 2.95}, {"charges": "-1/-3", "above_valence_band_eV": 5.58, "below_conduction_band_eV": 1.01}, {"charges": "-3/-4", "above_valence_band_eV": 6.56, "below_conduction_band_eV": 0.04}]}}, "DD-RSH-CAM": {"method": {"name": "DD-RSH-CAM supercell at one k-point, with the atoms relaxed from where r²SCAN left them after a search in PBEsol, and corrected for its size, with r²SCAN's changes of energy in a larger supercell of 160 atoms", "program": "Our DFT code, after the semilocal runs in VASP 6.6.1, with our own scripts for the search, the relaxations and the size correction", "known_error": "As it's run here, 20 levels of single donors were 0.15 eV from measured ones on average, or 50% of their mean depth, and mostly too deep. The tests of the method as it's run here weren't blind: the calculation, and our rules for which values count, were refined after results on those cases had been seen, though nothing was fitted to them. With an earlier build of VASP, no larger supercell and the atoms held, a blind test missed our pass mark on 17 donors, whose depths were 0.19 eV from measured ones on average (79% of the mean depth)."}, "values": {"host_band_gap_eV": 8.13, "stable_charges": [1, -1, -3, -4], "transition_levels": [{"charges": "+1/-1", "above_valence_band_eV": 4.87, "below_conduction_band_eV": 3.26}, {"charges": "-1/-3", "above_valence_band_eV": 6.76, "below_conduction_band_eV": 1.37}, {"charges": "-3/-4", "above_valence_band_eV": 7.66, "below_conduction_band_eV": 0.47}]}}}, "agreement": "The functionals r²SCAN, HSE06 and DD-RSH-CAM agree that this defect can turn positive (a donor level) or negative (an acceptor level), and that it is stable at a charge of +1, −1, −3 and −4. A level counts here however deep it is, and needn't dope the crystal. Further charges may be stable in r²SCAN. Of the levels that can be compared, (+1/−1) differs most: r²SCAN, HSE06 and DD-RSH-CAM put it 55%, 55% and 60% of the way up their gaps, and differ by 5% of the gap. These results aren't independent: the hybrids start from r²SCAN's structures and spins, or from each other's, and try no other charge, and r²SCAN takes HSE06's band edges.", "formation_energy_from_the_elements_in_mid_gap": {"about": "The guest comes from its element at 0 K, and any atom that it replaces returns to its own, so no compound limits their chemical potentials. The Fermi level is in the middle of HSE06's gap, and each method has its own lowest charge there. The elements have r²SCAN's structures and magnetic orders in each method, but for weak moments and moves worth under 0.05 eV, and any change that r²SCAN found in a larger supercell is added in each. Unless it's noted otherwise, the r²SCAN and rev-vdW-DF2 values are VASP's, shifted by our DFT code's difference from it on single points in r²SCAN. The HSE06 value comes from the same code and supercells as its levels, with no dispersion forces. The rev-vdW-DF2 value comes from single points in VASP on r²SCAN's structures and spins, at each charge within 0.5 eV of the lowest in r²SCAN. HSE06's and rev-vdW-DF2's formation energies haven't been checked against measurements.", "r²SCAN": {"program": "VASP, shifted towards our DFT code", "charge": 1, "energy_eV": 6.06}, "HSE06": {"program": "our DFT code", "charge": 1, "energy_eV": 5.95, "by_charge_with_fermi_level_at_valence_band_top_eV": {"+1": 2.65, "−1": 9.95, "−3": 21.12, "−4": 27.68}}, "rev-vdW-DF2": {"program": "VASP, shifted towards our DFT code", "charge": 1, "energy_eV": 6.01}, "agreement": {"on_the_sign": "they agree", "spread_eV": 0.11, "spread_as_percent_of_the_mean_size": 2}}, "explaining_quantities": {"about": "These are for the first supercell, and the charges that came out stable, except those whose energy is only an estimate. Each functional relaxes from the last one's structure, and stops once it's predicted to gain under 8 meV more (16 in r²SCAN, after its first step), so distances may be a few hundredths of an Å off its own minimum, or still the last one's. One k-point can split bonds that should be equal, by as much as 6% for a soft centre in a narrow gap, and so a splitting of that size doesn't show a real distortion. A guest's move off its site may be false too. Orbitals are Kohn–Sham ones at the supercell's one k-point, which misses the band edges, and count from that functional's own valence-band top with no correction for the cell's charge, so they aren't transition levels. The nearest atoms needn't all be bonded.", "host_band_edges_on_r²SCAN's_structure_with_the_mean_potentials_aligned": {"r²SCAN": {"valence_band_top_eV": 0.0, "conduction_band_bottom_eV": 5.63}, "HSE06": {"valence_band_top_eV": -0.72, "conduction_band_bottom_eV": 5.9}}, "host_static_permittivity_in_r²SCAN_principal_values": [5.4, 6.1, 6.5], "r²SCAN": {"moments_and_shares": "within VASP's atomic spheres", "nearest_atoms_of_the_replaced_atom_Å": {"O": [1.62], "N": [1.72, 1.72, 1.73]}, "by_charge": {"+1": {"no_atom_moved_in_this_functional": true, "nearest_atoms_Å": {"O": [1.72], "N": [1.77, 1.77, 1.78]}, "guest_off_its_site_Å": 0.02, "largest_move_of_a_host_atom_Å": 0.14, "the_cell's_moment_μB": 0, "highest_filled_orbital": {"eV": -0.19, "percent_on_the_guest": 0}, "lowest_empty_orbital": {"eV": 4.48, "percent_on_the_guest": 33}}, "-1": {"nearest_atoms_Å": {"N": [1.9, 1.95, 2.08], "O": [1.99]}, "guest_off_its_site_Å": 0.39, "largest_move_of_a_host_atom_Å": 0.86, "the_cell's_moment_μB": 0, "highest_filled_orbital": {"eV": 1.86, "percent_on_the_guest": 29}, "lowest_empty_orbital": {"eV": 5.66, "percent_on_the_guest": 48}}, "-3": {"nearest_atoms_Å": {"N": [1.95, 2.02], "O": [2.26], "Si": [2.35]}, "guest_off_its_site_Å": 0.65, "largest_move_of_a_host_atom_Å": 1.55, "the_cell's_moment_μB": 0, "highest_filled_orbital": {"eV": 2.79, "percent_on_the_guest": 40}, "lowest_empty_orbital": {"eV": 4.92, "percent_on_the_guest": 44}}, "-4": {"nearest_atoms_Å": {"N": [1.97, 2.71], "Si": [2.32], "O": [2.72]}, "guest_off_its_site_Å": 1.31, "largest_move_of_a_host_atom_Å": 1.86, "the_cell's_moment_μB": 1, "moment_on_the_guest_μB": 0.39, "highest_filled_orbital": {"eV": 2.88, "percent_on_the_guest": 58}, "lowest_empty_orbital": {"eV": 4.37, "percent_on_the_guest": 65}}}}, "HSE06": {"moments_and_shares": "Hirshfeld's and Voronoi's, in our DFT code", "nearest_atoms_of_the_replaced_atom_Å": {"O": [1.62], "N": [1.72, 1.72, 1.73]}, "by_charge": {"+1": {"nearest_atoms_Å": {"O": [1.7], "N": [1.75, 1.75, 1.76]}, "guest_off_its_site_Å": 0.02, "largest_move_of_a_host_atom_Å": 0.11, "the_cell's_moment_μB": 0, "highest_filled_orbital": {"eV": -0.22, "percent_on_the_guest": 0}, "lowest_empty_orbital": {"eV": 5.84, "percent_on_the_guest": 25}}, "-1": {"nearest_atoms_Å": {"N": [1.89, 1.93, 2.08], "O": [1.98]}, "guest_off_its_site_Å": 0.38, "largest_move_of_a_host_atom_Å": 0.85, "the_cell's_moment_μB": 0, "highest_filled_orbital": {"eV": 2.04, "percent_on_the_guest": 29}, "lowest_empty_orbital": {"eV": 6.69, "percent_on_the_guest": 34}}, "-3": {"nearest_atoms_Å": {"N": [1.94, 1.99], "O": [2.26], "Si": [2.34]}, "guest_off_its_site_Å": 0.63, "largest_move_of_a_host_atom_Å": 1.54, "the_cell's_moment_μB": 0, "highest_filled_orbital": {"eV": 3.01, "percent_on_the_guest": 37}, "lowest_empty_orbital": {"eV": 5.95, "percent_on_the_guest": 31}}, "-4": {"nearest_atoms_Å": {"N": [1.95, 2.71], "Si": [2.32], "O": [2.72]}, "guest_off_its_site_Å": 1.28, "largest_move_of_a_host_atom_Å": 1.86, "the_cell's_moment_μB": 1, "moment_on_the_guest_μB": 0.63, "highest_filled_orbital": {"eV": 3.13, "percent_on_the_guest": 53}, "lowest_empty_orbital": {"eV": 5.29, "percent_on_the_guest": 55}}}}, "DD-RSH-CAM": {"moments_and_shares": "Hirshfeld's and Voronoi's, in our DFT code", "nearest_atoms_of_the_replaced_atom_Å": {"O": [1.61], "N": [1.72, 1.72, 1.73]}, "by_charge": {"+1": {"nearest_atoms_Å": {"O": [1.68], "N": [1.74, 1.74, 1.75]}, "guest_off_its_site_Å": 0.02, "largest_move_of_a_host_atom_Å": 0.1, "the_cell's_moment_μB": 0, "highest_filled_orbital": {"eV": -0.23, "percent_on_the_guest": 0}, "lowest_empty_orbital": {"eV": 7.87, "percent_on_the_guest": 22}}, "-1": {"nearest_atoms_Å": {"N": [1.87, 1.92, 2.1], "O": [1.95]}, "guest_off_its_site_Å": 0.38, "largest_move_of_a_host_atom_Å": 0.84, "the_cell's_moment_μB": 0, "highest_filled_orbital": {"eV": 2.31, "percent_on_the_guest": 32}, "lowest_empty_orbital": {"eV": 8.41, "percent_on_the_guest": 27}}, "-3": {"nearest_atoms_Å": {"N": [1.92, 1.99], "O": [2.28], "Si": [2.38]}, "guest_off_its_site_Å": 0.62, "largest_move_of_a_host_atom_Å": 1.54, "the_cell's_moment_μB": 0, "highest_filled_orbital": {"eV": 3.43, "percent_on_the_guest": 41}, "lowest_empty_orbital": {"eV": 7.71, "percent_on_the_guest": 30}}, "-4": {"nearest_atoms_Å": {"N": [1.94, 2.69], "Si": [2.34], "O": [2.76]}, "guest_off_its_site_Å": 1.33, "largest_move_of_a_host_atom_Å": 1.89, "the_cell's_moment_μB": 1, "moment_on_the_guest_μB": 0.66, "highest_filled_orbital": {"eV": 3.38, "percent_on_the_guest": 55}, "lowest_empty_orbital": {"eV": 7.07, "percent_on_the_guest": 56}}}}}, "structure": {"host": {"relaxed_in": "r²SCAN", "relaxed_by": "our DFT code", "cell": {"a": 8.885, "b": 5.501, "c": 4.856}, "sites": [["Si", "8b", 0.1768, 0.1507, 0], ["O", "4a", 0, 0.2111, 0.0515], ["N", "8b", 0.2182, 0.1241, 0.6551]], "starting_structure": "a measured one from the Crystallography Open Database"}, "defect_in_r²SCAN": {"supercell_vectors_Å": [[8.885, -5.501, 0.0], [-8.885, -5.501, 0.0], [0.0, -5.501, -9.712]], "the_16_nearest_atoms_from_the_guest_by_charge_Å": {"+1": [["O", -1.63, 0.44, 0.32], ["N", 0.37, -0.16, -1.72], ["N", 0.97, 1.26, 0.78], ["N", 0.33, -1.57, 0.77], ["Si", -0.02, -1.71, -2.45], ["Si", -0.03, -1.68, 2.48], ["Si", 1.32, 1.12, -2.45], ["Si", 1.31, 1.09, 2.48], ["Si", 1.31, -2.79, -0.01], ["Si", 1.31, 2.79, -0.01], ["N", 0.35, -0.15, 3.18], ["Si", -3.21, 0.0, 0.01], ["N", 0.91, 2.59, -1.66], ["O", -1.58, -1.97, -2.14], ["N", 0.91, -2.92, -1.67], ["O", 2.87, 0.76, -2.16]], "-1": [["N", 1.25, 1.09, 0.92], ["N", 0.52, -1.66, 0.87], ["O", -1.55, 0.29, 1.21], ["N", 1.18, -0.46, -1.65], ["Si", -2.92, -0.03, 0.4], ["Si", 0.48, -1.8, -2.33], ["O", -1.12, -1.92, -2.0], ["Si", 1.61, 2.57, 0.13], ["Si", 1.76, 0.93, -2.32], ["N", 1.19, 2.38, -1.53], ["Si", 0.23, -1.76, 2.56], ["Si", 1.62, 0.93, 2.57], ["Si", 1.54, -2.83, 0.14], ["N", -3.1, -0.17, -1.34], ["N", 0.71, -0.3, 3.35], ["N", 1.23, -3.12, -1.53]], "-3": [["N", 0.86, -0.32, -1.72], ["N", 0.81, -1.67, 0.79], ["O", -1.4, -0.27, 1.76], ["Si", -2.32, -0.32, 0.22], ["N", 2.21, 1.19, 0.91], ["Si", 0.58, -1.83, -2.4], ["Si", 0.58, -1.74, 2.49], ["Si", 1.85, 0.91, -2.33], ["N", 1.53, 2.43, -1.58], ["Si", 2.05, 2.6, 0.1], ["O", -0.98, -2.27, -2.23], ["N", -2.93, -0.4, -1.56], ["Si", 1.81, -2.86, 0.07], ["Si", 2.1, 0.96, 2.51], ["N", 1.08, -0.28, 3.26], ["N", -2.86, -1.86, 0.83]], "-4": [["N", 1.03, -0.78, -1.49], ["Si", -2.13, -0.83, 0.42], ["N", 2.41, 0.54, 1.12], ["O", -1.61, -0.5, 2.13], ["N", 1.17, -2.37, 1.09], ["Si", 2.18, 0.34, -2.07], ["N", 1.98, 1.89, -1.36], ["Si", 2.41, 1.98, 0.35], ["N", -2.7, -1.06, -1.35], ["Si", 0.88, -2.37, -2.08], ["O", -0.58, 2.75, -1.85], ["O", -0.67, -2.84, -1.94], ["N", -3.4, 0.35, 0.92], ["N", -2.45, -2.45, 1.05], ["Si", 2.39, 0.32, 2.73], ["N", 1.4, 3.22, 1.08]]}}}, "notes": {"on all the methods": ["Charges from +1 to −5 were calculated, in a supercell of 80 atoms whose images lie 10.4 Å apart. There, at one mean-value k-point, away from Γ, VASP relaxed 108 defect structures with PBEsol, and then, with r²SCAN, the best at each charge that the defect held. A relaxation stops, often at its first step in the second functional, once it is predicted to gain under 4 meV more in the first or 8 meV in the second (16 after its first step), and that gain is counted. One that runs out of steps may have up to 50 meV left. The size correction (after Kumagai and Oba) uses a static permittivity of 5.4 to 6.5 by axis. Of the structures in PBEsol, 56 began from random distortions, at charges of +1, 0, −1, −2, −3 and −4, and one of these came to no usable end. Where PBEsol left other forms near the best there, the lowest few were relaxed in r²SCAN too. Last, twelve in PBEsol began from the best structure of a nearby charge. That stage found no clearly lower state that is counted.", "Only the nearest neighbours are listed, so longer bonds may be left out.", "Every value leaves out spin–orbit coupling, which in r²SCAN hardly changes the host's gap.", "The host was relaxed with its symmetry kept. On a coarser k-mesh that both codes took, VASP's gap with the supercell's PAW files differs from our DFT code's in HSE06 by +0.005 eV (+0.1%), and in DD-RSH-CAM by +0.015 eV (+0.2%).", "DD-RSH-CAM's share of exact exchange comes from the electronic permittivity in r²SCAN, and wasn't made self-consistent. Fitted to the screening in the random-phase approximation on r²SCAN's bands, its inverse range is 1.41 Å⁻¹.", "The search can still miss a lower structure. In 91 settled defects of a random sample, twelve further random starting structures at each charge that they held lowered the least energy at some Fermi level by over 0.1 eV in 11, in r²SCAN's first supercell. The median of those falls was 0.4 eV (17% of the gap), and the largest 1.9 eV. Counting unstable charges too, 27 of 424 states fell by over 0.1 eV. This record's values include no such further random structures.", "To scale any error here, 0.1 eV is 1.5% of this crystal's gap in HSE06. The tests and other runs of ours that the methods' notes cite mostly used earlier builds of the programs."], "on r²SCAN": ["Aligned by the mean electrostatic potential, HSE06's valence-band top lies 0.72 eV below r²SCAN's, and its conduction-band bottom 0.27 eV above r²SCAN's, whose gap is 5.63 eV with the supercell's settings. Unless it is said below, a deep level stays put while those edges move, so its depth changes by that edge's shift.", "With r²SCAN, VASP also relaxed the states that are stable or nearly so in a larger supercell, of 160 atoms whose images lie 13.2 Å apart, and corrected them likewise. That changed their energies by −0.02 eV at +1, +0.06 eV at 0, +0.17 eV at −1, −0.04 eV at −2, −0.14 eV at −3 and +0.05 eV at −4. The results include those changes, while the structures and the relaxation that follows a capture are the first cell's. Any other charge takes the change of the nearest one that was repeated. Counting from the valence-band top, the first cell alone gave (+1/−1) at 3.53 eV; (−1/−3) at 5.79 eV; (−3/−4) at 6.32 eV. A still larger cell might move (−1/−3) and (−3/−4) by up to as much again, either way.", "The level (+1/−1) takes more than one electron at once, but there the charge 0 lies 0.09 eV higher, so near that a negative U isn't shown. The level (−1/−3) takes more than one electron at once (negative U), and there the charge −2 lies 0.28 eV higher.", "At a charge of +1, it has 1 O at 1.72 Å and 3 N at 1.77 Å, where Si had 1 O at 1.62 Å and 3 N at 1.72 Å. At a charge of −1, it has 3 N at 1.90 to 2.08 Å and 1 O at 1.99 Å, where Si had 1 O at 1.62 Å and 3 N at 1.72 Å, and lies 0.4 Å off the site, and one O atom has moved 0.9 Å away from the defect's site. At a charge of −3, it has 2 N at 1.95 to 2.02 Å, 1 O at 2.26 Å and 1 Si at 2.35 Å, where Si had 1 O at 1.62 Å and 3 N at 1.72 Å (of which 1 N is now 2.67 Å away), and lies 0.6 Å off the site, and one O atom has moved 1.5 Å away from the defect's site. At a charge of −4, with one unpaired electron and 70% of the atoms' spin on one As, it has 1 N at 1.97 Å and 1 Si at 2.32 Å, where Si had 1 O at 1.62 Å and 3 N at 1.72 Å (of which 1 O is now 2.72 Å away and 2 N are now 2.71 to 2.86 Å away), and lies 1.3 Å off the site, and one O atom has moved 1.9 Å away from the defect's site.", "At a charge of −1 the defect can capture a hole from the valence-band top, which frees 3.54 eV. The atoms then move, by 2.7 amu^½ Å in mass-weighted distance, and give 1.26 eV to phonons, so the emission peaks at 2.28 eV. Of that relaxation, 0.28 eV is the correction for the cell's size, mostly for the ions' polarisation beyond it. The motion and its forces are only those within the cell. By the forces that set off that motion, the phonons' mean energy is 72 meV, and so the Huang–Rhys factor is 17. That makes the band 0.71 eV wide at half its height in the cold, and 0.76 eV at 300 K. The two states' parabolas cross 1.0 eV up, which is the classical barrier to capture without light. Any error in HSE06's gap passes into these energies. This capture is at the level (0/−1), 3.54 eV above the valence-band top and 3.08 eV below the conduction-band bottom. That isn't among the levels above, since the state at a charge of 0 misses being stable by 0.09 eV where it comes nearest. In that state, with one unpaired electron and 86% of the atoms' spin on one As, one O and one N, it has 3 N at 1.84 to 1.92 Å and 1 O at 1.87 Å, where Si had 1 O at 1.62 Å and 3 N at 1.72 Å. Stiff modes rule the phonons' mean energy, so the Huang–Rhys factor is a lower bound. The hole is taken from its band's edge, though by this method it first traps itself in this crystal, by 0.26 eV, which would lower the zero-phonon line by as much. In our tests of an earlier version of this method in GaN, emission peaks were 0.15 to 0.9 eV too low, or 4 to 26% of its gap.", "That near the conduction-band bottom, and at so high a charge, (−3/−4) may not lie in the gap at all, given the error of the correction for the cell's size.", "N₂ and O₂ are taken as no richer than at 1000 K and 1 bar, and all else is at 0 K. With the Fermi level less than 0.09 eV below the conduction-band bottom its energy is below zero, so it would form until it had pushed the Fermi level back.", "At a charge of −5, where it isn't stable, the last carriers may be the band's own, which only so small a cell holds near the defect. The size correction reaches 7.0 eV in the first supercell, so the energy at a charge of −3, −4 and −5 is less sure. The level (−3/−4) lies inside r²SCAN's own conduction band, and would leave the gap if it moved with that edge to HSE06's. By this method, the last electron at a charge of −4 is bound hardly more deeply, if at all, than one that traps itself in the perfect crystal, which gains perhaps 0.17 eV with its self-interaction avoided. So it may belong or pass to the host, and that charge may not be stable. HSE06 often makes so wide a gap too narrow, by a few tenths of an eV or, in the widest, by over 2 eV, so levels may lie further from one edge or both than is given, and one just inside the true gap may be missed. The edges' error also passes into the formation energies of charged states, and of those with a shallow or localised carrier.", "The chemical potentials rest on energies at 0 K in r²SCAN, by our DFT code, of the elements, the host and any competing phases, each relaxed within its symmetry and searched for lower magnetic states in small cells. Those phases were picked from lists of known and predicted crystals by earlier calculations and learned potentials' estimates, so one may have been missed. Unmeasured cells that seem to be only the host with a little of the guest weren't counted."], "on HSE06": ["Our DFT code then relaxed the perfect cell and seven of the defect's structures in HSE06, on the same lattice. The perfect cell's atoms hardly moved. The valence-band top and the gap of 6.60 eV are HSE06's by our DFT code for the crystal's own cell, whose atoms were relaxed likewise, but on a k-mesh and with its symmetry kept. That narrowed the gap by 0.02 eV.", "At each structure's end our DFT code searched for a lower electronic state, with the net spin free. The atoms were held in that search, so it can miss a state that is lower only once they have moved. For the states that count it found none more than 0.03 eV lower.", "With r²SCAN, VASP also relaxed the states that are stable or nearly so in a larger supercell, of 160 atoms whose images lie 13.2 Å apart, and corrected them likewise. That changed their energies by −0.02 eV at +1, +0.06 eV at 0, +0.17 eV at −1, −0.04 eV at −2, −0.14 eV at −3 and +0.05 eV at −4. HSE06 wasn't run in that cell, and its energies at those charges are given the same changes. A still larger cell might move a level by up to as much again, either way. Any other charge takes the change of the nearest one that was repeated.", "As the Fermi level rises through the gap, the defect's charge goes from +1 to −1, then −3, then −4. (+1/−1) lies 3.65 eV above the valence-band top and 2.95 eV below the conduction-band bottom. It takes more than one electron at once (negative U), and there the charge 0 lies 0.20 eV higher. (−1/−3) lies 5.58 eV above the valence-band top and 1.01 eV below the conduction-band bottom. It takes more than one electron at once (negative U), and there the charge −2 lies 0.34 eV higher. (−3/−4) lies 6.56 eV above the valence-band top and 0.04 eV below the conduction-band bottom.", "Counting from the valence-band top, the study from r²SCAN's energies, in HSE06's gap of 6.62 eV on r²SCAN's structure, has (+1/−1) at 3.63 eV; (−1/−3) at 5.63 eV; (−3/−4) at 6.52 eV.", "At a charge of +1, it has 1 O at 1.70 Å and 3 N at 1.75 Å, where Si had 1 O at 1.62 Å and 3 N at 1.72 Å. At a charge of −1, it has 3 N at 1.89 to 2.08 Å and 1 O at 1.98 Å, where Si had 1 O at 1.62 Å and 3 N at 1.72 Å, and lies 0.4 Å off the site, and one O atom has moved 0.8 Å away from the defect's site. At a charge of −3, it has 2 N at 1.94 to 1.99 Å, 1 O at 2.26 Å and 1 Si at 2.34 Å, where Si had 1 O at 1.62 Å and 3 N at 1.72 Å (of which 1 N is now 2.68 Å away), and lies 0.6 Å off the site, and one O atom has moved 1.5 Å away from the defect's site. At a charge of −4, with one unpaired electron and 64% of the atoms' spin on one As, it has 1 N at 1.95 Å and 1 Si at 2.32 Å, where Si had 1 O at 1.62 Å and 3 N at 1.72 Å (of which 1 O is now 2.72 Å away and 2 N are now 2.71 to 2.84 Å away), and lies 1.3 Å off the site, and one O atom has moved 1.9 Å away from the defect's site.", "The defect's own relaxation in HSE06 gained 0.02 eV at +1, 0.02 eV at 0, 0.01 eV at −1, 0.03 eV at −2, 0.01 eV at −3, 0.01 eV at −4 and 0.02 eV at −5.", "The following capture's numbers are only for information, and aren't settled, since one of its two states isn't counted as stable. At a charge of −1 the defect can capture a hole from the valence-band top, which frees 3.46 eV. The atoms then move, by 2.8 amu^½ Å in mass-weighted distance, and give 1.32 eV to phonons, so the emission peaks at 2.14 eV. Of that relaxation, 0.28 eV is the correction for the cell's size, mostly for the ions' polarisation beyond it. The motion and its forces are only those within the cell. By the forces that set off that motion, the phonons' mean energy is 75 meV, and so the Huang–Rhys factor is 17. That makes the band 0.74 eV wide at half its height in the cold, and 0.78 eV at 300 K. The two states' parabolas cross 0.87 eV up, which is the classical barrier to capture without light. Any error in HSE06's gap passes into these energies. This capture is at the level (0/−1), 3.46 eV above the valence-band top and 3.14 eV below the conduction-band bottom. That isn't among the levels above, since the state at a charge of 0 misses being stable by 0.20 eV where it comes nearest. In that state, with one unpaired electron and 78% of the atoms' spin on one As, one N and one O, it has 3 N at 1.82 to 1.91 Å and 1 O at 1.87 Å, where Si had 1 O at 1.62 Å and 3 N at 1.72 Å.", "That near the conduction-band bottom, and at so high a charge, (−3/−4) may not lie in the gap at all, given the error of the correction for the cell's size.", "In the study in r²SCAN, the last electron at a charge of −4 is bound hardly more deeply, if at all, than one that traps itself in the perfect crystal, which gains perhaps 0.17 eV with its self-interaction avoided. So it may belong or pass to the host, and that charge may not be stable. HSE06 often makes so wide a gap too narrow, by a few tenths of an eV or, in the widest, by over 2 eV, so levels may lie further from one edge or both than is given, and one just inside the true gap may be missed."], "on DD-RSH-CAM": ["Our DFT code then relaxed the perfect cell and seven of the defect's structures in DD-RSH-CAM, on the same lattice. The perfect cell's atoms moved by up to 0.09 Å, which gained 0.27 eV, and the defect's structures were given the same moves beforehand. The valence-band top and the gap of 8.13 eV are DD-RSH-CAM's by our DFT code for the crystal's own cell, whose atoms were relaxed likewise, but on a k-mesh and with its symmetry kept. That narrowed the gap by 0.09 eV. DD-RSH-CAM's share of exact exchange falls from 100% at short range to 31% at long range, which is the inverse of the crystal's electronic permittivity, and is half way between at 0.3 Å.", "At each structure's end our DFT code searched for a lower electronic state, with the net spin free. The atoms were held in that search, so it can miss a state that is lower only once they have moved. For the states that count it found none more than 0.03 eV lower.", "With r²SCAN, VASP also relaxed the states that are stable or nearly so in a larger supercell, of 160 atoms whose images lie 13.2 Å apart, and corrected them likewise. That changed their energies by −0.02 eV at +1, +0.06 eV at 0, +0.17 eV at −1, −0.04 eV at −2, −0.14 eV at −3 and +0.05 eV at −4. DD-RSH-CAM wasn't run in that cell, and its energies at those charges are given the same changes. A still larger cell might move a level by up to as much again, either way. Any other charge takes the change of the nearest one that was repeated.", "As the Fermi level rises through the gap, the defect's charge goes from +1 to −1, then −3, then −4. (+1/−1) lies 4.87 eV above the valence-band top and 3.26 eV below the conduction-band bottom. It takes more than one electron at once (negative U), and there the charge 0 lies 0.20 eV higher. (−1/−3) lies 6.76 eV above the valence-band top and 1.37 eV below the conduction-band bottom. It takes more than one electron at once (negative U), and there the charge −2 lies 0.34 eV higher. (−3/−4) lies 7.66 eV above the valence-band top and 0.47 eV below the conduction-band bottom.", "Counting from the valence-band top, the study from r²SCAN's energies, in HSE06's gap of 6.6 eV, has (+1/−1) at 3.63 eV; (−1/−3) at 5.63 eV; (−3/−4) at 6.52 eV. That puts (+1/−1) 2.99 eV, (−1/−3) 0.98 eV and (−3/−4) 0.10 eV below HSE06's conduction-band bottom.", "At a charge of +1, it has 1 O at 1.68 Å and 3 N at 1.75 Å, where Si had 1 O at 1.61 Å and 3 N at 1.72 Å. At a charge of −1, it has 3 N at 1.87 to 2.10 Å and 1 O at 1.95 Å, where Si had 1 O at 1.61 Å and 3 N at 1.72 Å, and lies 0.4 Å off the site, and one O atom has moved 0.8 Å away from the defect's site. At a charge of −3, it has 2 N at 1.92 to 1.99 Å and 1 O at 2.28 Å, where Si had 1 O at 1.61 Å and 3 N at 1.72 Å (of which 1 N is now 2.67 Å away), and lies 0.6 Å off the site, and one O atom has moved 1.5 Å away from the defect's site. At a charge of −4, with one unpaired electron and 66% of the atoms' spin on one As, it has 1 N at 1.94 Å and 1 Si at 2.34 Å, where Si had 1 O at 1.61 Å and 3 N at 1.72 Å (of which 1 O is now 2.76 Å away and 2 N are now 2.69 to 2.92 Å away), and lies 1.3 Å off the site, and one O atom has moved 1.9 Å away from the defect's site.", "The defect's own relaxation in DD-RSH-CAM gained 0.03 eV at +1, 0.05 eV at 0, 0.05 eV at −1, 0.13 eV at −2, 0.13 eV at −3, 0.16 eV at −4 and 0.17 eV at −5.", "The following capture's numbers are only for information, and aren't settled, since one of its two states isn't counted as stable. At a charge of −1 the defect can capture a hole from the valence-band top, which frees 4.67 eV. The atoms then move, by 2.6 amu^½ Å in mass-weighted distance, and give 1.47 eV to phonons, so the emission peaks at 3.20 eV. Of that relaxation, 0.29 eV is the correction for the cell's size, mostly for the ions' polarisation beyond it. The motion and its forces are only those within the cell. By the forces that set off that motion, the phonons' mean energy is 77 meV, and so the Huang–Rhys factor is 19. That makes the band 0.79 eV wide at half its height in the cold, and 0.83 eV at 300 K. The two states' parabolas cross 1.7 eV up, which is the classical barrier to capture without light. Any error in DD-RSH-CAM's gap passes into these energies. This capture is at the level (0/−1), 4.67 eV above the valence-band top and 3.46 eV below the conduction-band bottom. That isn't among the levels above, since the state at a charge of 0 misses being stable by 0.20 eV where it comes nearest. In that state, with one unpaired electron and 81% of the atoms' spin on one As, one N and one O, it has 3 N at 1.81 to 1.92 Å and 1 O at 1.84 Å, where Si had 1 O at 1.61 Å and 3 N at 1.72 Å.", "In the study in r²SCAN, the last electron at a charge of −4 is bound hardly more deeply, if at all, than one that traps itself in the perfect crystal, which gains perhaps 0.17 eV with its self-interaction avoided. So it may belong or pass to the host, and that charge may not be stable. In our tests on oxides of Zn, Cd or main-group metals, DD-RSH-CAM's gap was usually wider than the measured one, in nine of them by 0.7 eV on average. So this gap may be too wide, and levels may lie nearer one edge or both than is given."]}, "run_times": ["HSE06 single point, with a search for lower states, in our DFT code (80 atoms): 199 s on 8 vCPUs (AMD EPYC).", "HSE06 relaxation, with a search for lower states, in our DFT code (80 atoms): 94 s on 8 vCPUs (AMD EPYC).", "HSE06 band edges of the host in our DFT code (10 atoms): 11 s on 16 vCPUs (AMD EPYC).", "HSE06 relaxation of the host's own cell in our DFT code (10 atoms): 100 s on 8 vCPUs (Intel Xeon).", "HSE06 band edges of the host in our DFT code (10 atoms): 27 s on 8 vCPUs (Intel Xeon).", "HSE06 relaxation, with a search for lower states, in our DFT code, 7 runs (80 atoms): 12 to 23 s each on one H200.", "DD-RSH-CAM single point, with a search for lower states, in our DFT code (80 atoms): 254 s on 8 vCPUs (AMD EPYC).", "DD-RSH-CAM relaxation, with a search for lower states, in our DFT code (80 atoms): 207 s on 8 vCPUs (AMD EPYC).", "DD-RSH-CAM band edges of the host in our DFT code (10 atoms): 16 s on 16 vCPUs (AMD EPYC).", "DD-RSH-CAM relaxation of the host's own cell in our DFT code (10 atoms): 52 s on 8 vCPUs (AMD EPYC).", "DD-RSH-CAM band edges of the host in our DFT code (10 atoms): 79 s on 8 vCPUs (Intel Xeon).", "DD-RSH-CAM relaxation, with a search for lower states, in our DFT code, 7 runs (80 atoms): 20 to 29 s each on one H200.", "HSE06 single point, with a search for lower states, in our DFT code (80 atoms): 12 s on one H200.", "DD-RSH-CAM single point, with a search for lower states, in our DFT code (80 atoms): 17 s on one H200.", "HSE06 single point of a reference in our DFT code, 2 runs (2 atoms): 11 to 57 s each on 8 vCPUs (AMD EPYC).", "r²SCAN single point, with a search for lower states, in our DFT code, 5 runs (80 atoms): 35 to 48 s each on 8 vCPUs (AMD EPYC).", "r²SCAN single point of a reference in our DFT code, 2 runs (2 atoms): 3 to 6 s each on 8 vCPUs (AMD EPYC).", "G₀W₀ of the host in our DFT code (10 atoms): 10 s on 16 vCPUs (AMD EPYC).", "G₀W₀ of a doped supercell in our DFT code, 3 runs (80 atoms): 114 to 377 s each on 16 vCPUs (Intel Xeon)."]}